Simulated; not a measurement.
{"formula": "FePd2Te2", "space_group": "Ibam", "property": "Bader charges", "method": {"name": "r²SCAN, with Bader's analysis of the density", "program": "our DFT code", "known_error": "In our tests on over 100 crystals, our DFT code's and VASP's mean charges of an element differed by 0.01 e in the median, and by about 0.3 e at most, in perchlorates, where our DFT code's match a calculation with all the electrons."}, "notes": ["A Bader charge is not an oxidation state: in a salt it's usually smaller, and in an alloy it also counts how the atoms share the space.", "Our own script averages the atoms' charges, and gives any maximum of the density on a bond between two like atoms of a non-metal or metalloid to those atoms.", "Electrons between the atoms, as in an electride, count as an atom's unless the density has a maximum there.", "The values leave out spin–orbit coupling.", "The remaining notes are on the crystal's structure and ground state.", "r²SCAN can give a metal moments that are too large, or that the real one lacks, and can choose the wrong order.", "r²SCAN puts the magnetic metals Cr, Fe and Co too low in energy beside many of their compounds, so this crystal's energy above the hull may be too high."], "caution": "The crystal's structure or ground state is in some doubt; see the notes after the results.", "values": {"mean_charges_e": {"Fe": 0.47, "Pd": -0.19, "Te": -0.05}, "mean_basin_volumes_Å3": {"Fe": 11.3, "Pd": 18.5, "Te": 30.9}}, "structure": {"cell": {"a": 6.198, "b": 14.793, "c": 4.801}, "sites": [["Fe", "4a", 0, 0, 0.25], ["Pd", "8j", 0.1367, 0.4249, 0], ["Te", "8j", 0.2288, 0.1344, 0]], "relaxed_in": "r²SCAN", "starting_structure": "a calculated one from the Open Quantum Materials Database"}, "ground_state": {"method": "r²SCAN", "program": "our DFT code", "energy_above_hull_meV_per_atom": 75, "magnetic_order": "ferromagnetic"}, "notes_on_the_results": {"notes": ["The remaining notes are on the crystal's structure and ground state.", "The crystal's relaxation moved far from the starting structure."]}, "run_times": {"this_property": ["Our DFT code, r²SCAN single point with Bader charges (10 atoms, 384 k-points, spin-polarised): 52 s on 16 vCPUs (AMD EPYC)."]}}